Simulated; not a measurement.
{"formula": "SrBiCoRuO6", "space_group": "Pc", "property": "electric field gradients and quadrupole couplings", "method": {"name": "r²SCAN+U (U = 2.3 eV on Co)", "program": "dft", "known_error": "In our tests on 74 crystals, none a known magnet or with a U, 83 quadrupole couplings lay typically 10% from the measured ones, but small ones can be far off, and in four salts with nearly degenerate d orbitals Fe's Mössbauer splittings were mostly 1.6 to 3 times too large."}, "notes": ["The gradients are for atoms at rest. Vzz is the tensor's principal value of largest size. A coupling is the size of eQVzz/h, for the isotope's tabulated quadrupole moment Q (Stone, IAEA, INDC(NDS)-0833, 2021, and for Bi arXiv:2503.19488). A site's number counts its element's sites in the structure's order. The gradients are calculated with harder PAW data than usual, which can change the gradients at elements other than Bi by about a tenth.", "Spin–orbit coupling is left out, which can move the gradients at and beside Bi. In our tests it moved some heavy elements' by next to nothing, and Bi's in Bi₂Se₃ by over half.", "The gradients are those of the magnetic state, whose order, uneven filling of the orbitals or slight distortion can give a site a gradient or an asymmetry that the structure's symmetry forbids. Where it makes a site's atoms differ, the largest is given. An NQR line leaves out the hyperfine field of that order, which would split it.", "The remaining notes are on the crystal's structure and ground state.", "The magnetic orders were compared without spin–orbit coupling, which is strong on Ru, and can change which is lowest.", "r²SCAN+U can choose the wrong magnetic order, or give one to a crystal that really has none."], "caution": "The crystal's structure or ground state is in some doubt; see the notes after the results.", "values": {"sites": {"Sr": {"Vzz_1e21_V_per_m2": -6.15, "asymmetry": 0.47, "isotope": "87Sr", "quadrupole_coupling_size_MHz": 45.3, "highest_NQR_line_MHz": 7.42}, "Bi": {"Vzz_1e21_V_per_m2": -38.6, "asymmetry": 0.46, "Vzz_axis": "at 46° to its shortest bond (to O)", "isotope": "209Bi", "quadrupole_coupling_size_MHz": 394, "highest_NQR_line_MHz": 64.5}, "Co": {"Vzz_1e21_V_per_m2": 9.44, "asymmetry": 0.19, "isotope": "59Co", "quadrupole_coupling_size_MHz": 95.8, "highest_NQR_line_MHz": 20.5}, "Ru": {"Vzz_1e21_V_per_m2": -1.02, "asymmetry": 0.77, "isotope": "101Ru", "quadrupole_coupling_size_MHz": 11.4, "highest_NQR_line_MHz": 3.12}, "O1": {"Vzz_1e21_V_per_m2": 6.92, "asymmetry": 0.5, "isotope": "17O", "quadrupole_coupling_size_MHz": 4.29, "highest_NQR_line_MHz": 1.23}, "O2": {"Vzz_1e21_V_per_m2": -6.28, "asymmetry": 0.53, "isotope": "17O", "quadrupole_coupling_size_MHz": 3.89, "highest_NQR_line_MHz": 1.11}, "O3": {"Vzz_1e21_V_per_m2": 7.01, "asymmetry": 0.35, "isotope": "17O", "quadrupole_coupling_size_MHz": 4.34, "highest_NQR_line_MHz": 1.27}, "O4": {"Vzz_1e21_V_per_m2": -6.37, "asymmetry": 0.61, "isotope": "17O", "quadrupole_coupling_size_MHz": 3.94, "highest_NQR_line_MHz": 1.11}, "O5": {"Vzz_1e21_V_per_m2": -7.65, "asymmetry": 0.46, "isotope": "17O", "quadrupole_coupling_size_MHz": 4.74, "highest_NQR_line_MHz": 1.37}, "O6": {"Vzz_1e21_V_per_m2": 6.79, "asymmetry": 0.67, "isotope": "17O", "quadrupole_coupling_size_MHz": 4.2, "highest_NQR_line_MHz": 1.17}}}, "structure": {"cell": {"a": 5.672, "b": 5.564, "c": 9.691, "beta": 125.78}, "sites": [["Sr", "2a", 0, 0.2363, 0], ["Bi", "2a", 0.484, 0.2022, 0.4968], ["Co", "2a", 0.7478, 0.2644, 0.2493], ["Ru", "2a", 0.2445, 0.2584, 0.7467], ["O", "2a", 0.0314, 0.4689, 0.7906], ["O", "2a", 0.074, 0.0316, 0.2872], ["O", "2a", 0.4375, 0.4849, 0.2229], ["O", "2a", 0.4717, 0.0332, 0.7007], ["O", "2a", 0.559, 0.1964, 0.9913], ["O", "2a", 0.9258, 0.2382, 0.5075]], "relaxed_in": "r²SCAN+U (U = 2.3 eV on Co)", "starting_structure": "a calculated one from the Materials Project"}, "ground_state": {"method": "r²SCAN+U", "program": "dft", "energy_above_hull_meV_per_atom": 10, "magnetic_order": "antiferromagnetic"}, "notes_on_the_results": {"notes": ["By Löwdin's projections, Bi's p orbital along the axis of Vzz holds 0.61 electrons, and the two across it 0.51 each on average. These counts move charge from anions to cations, so they compare only between sites with like neighbours, and to about 0.03 electron. In our tests an imbalance of under 0.2 electron followed the gradient poorly.", "The remaining notes are on the crystal's structure and ground state.", "The crystal's relaxation moved far from the starting structure.", "The electrons with a U may settle in several states, and this is the lowest that a search found in this cell.", "The crystal has moments on Ru, which has no U, and in our tests on such compounds the gap in r²SCAN+U was typically a third of HSE06's."]}, "run_times": {"this_property": ["r²SCAN+U single point with electric field gradients (20 atoms, 160 k-points, spin-polarised, 800 eV cutoff): 4.0 min on 16 vCPUs (AMD EPYC).", "r²SCAN+U single point (20 atoms, 160 k-points, spin-polarised): 2.2 min on 16 vCPUs (AMD EPYC).", "Together these used 99 vCPU-minutes."]}}